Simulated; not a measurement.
{"formula": "AgSe2O5", "space_group": "Pbcn", "property": "effective masses", "method": {"name": "r²SCAN without spin–orbit coupling or phonons, as the bare bands' conductivity masses, averaged over each edge's carriers at 300 K", "program": "The DFT code and BoltzTraP2 26.3.1"}, "notes": ["A carrier's mass is the harmonic mean over directions.", "The distance to the next band is the least at one k-point, among the states within 0.1 eV of the edge.", "The moments are held in their order, which a real crystal may have lost at 300 K. Another order, even of nearly the same energy, can halve or double a heavy mass.", "The remaining notes are on the crystal's structure and ground state.", "r²SCAN can choose the wrong magnetic order, or give one to a crystal that really has none."], "caution": "Some of these results are doubtful; see the notes after them.", "values": {"electron_mass_mₑ": 4.7, "electron_masses_by_direction_mₑ": {"along a": 3.9, "along c": 4.0, "along b": 7.5}, "electron_density_of_states_mass_mₑ": 6.7, "effective_density_of_conduction_states_at_300_K_per_cm3": 4.4e+20, "distance_to_the_next_conduction_band_of_its_spin_eV": 0.0, "hole_mass_mₑ": 2.7, "hole_masses_by_direction_mₑ": {"along c": 1.5, "along a": 2.5, "along b": 24}, "hole_density_of_states_mass_mₑ": 4.3, "effective_density_of_valence_states_at_300_K_per_cm3": 2.2e+20, "distance_to_the_next_valence_band_of_its_spin_eV": 0.0}, "structure": {"cell": {"a": 6.705, "b": 11.457, "c": 6.344}, "sites": [["Ag", "4c", 0, 0.0671, 0.25], ["Se", "8d", 0.1243, 0.3453, 0.0355], ["O", "4c", 0, 0.4255, 0.25], ["O", "8d", 0.1715, 0.0644, 0.5314], ["O", "8d", 0.2091, 0.228, 0.1589]], "relaxed_in": "r²SCAN", "starting_structure": "a calculated one from the Alexandria database"}, "ground_state": {"method": "r²SCAN", "program": "dft", "energy_above_hull_meV_per_atom": 47, "magnetic_order": "antiferromagnetic"}, "notes_on_the_results": {"notes": ["The gap of these bands, 0.35 eV, is well under HSE06's, 1.55, so their edges may be other states than the real ones, or have other shapes.", "The magnetic cell is twice as large as the crystal's primitive cell. That folds the bands, so the next band can be the same one, brought from another wavevector.", "The remaining notes are on the crystal's structure and ground state.", "Another structure of this formula, one built by analogy with a form of CuSe₂O₅, in space group C2/c, lies 43 meV per atom below the crystal.", "Without a U, the gap in r²SCAN of a compound with moments on an open d shell can be several times too narrow."], "on_the_method": {"known_error": "We have no test on magnets or on bands as narrow as its electrons', whose masses depend strongly on the functional, and whose real carriers often hop as small polarons."}}, "run_times": {"this_property": ["r²SCAN single point with band energies, 10 runs (64 atoms, 48 k-points, spin-polarised): from 99 s (bands at 43 k-points) to 16 min (bands at 160 k-points) on 16 vCPUs, summing to 67 min.", "BoltzTraP2, band interpolation and Boltzmann transport (64 atoms, 24 bands, 382 irreducible k-points): 7 s on 4 vCPUs (AMD EPYC).", "Together these used 18 vCPU-hours."]}}